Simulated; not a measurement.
{"formula": "K2PuI4Br2", "space_group": "C2/m", "property": "magnetic ordering temperature, exchange couplings and magnons", "method": {"name": "r²SCAN+U (U = 1 eV on Pu) fit to collinear orders' energies, with a classical Monte Carlo", "program": "The DFT code and UppASD 6.0.2", "known_error": "Our tests had too few crystals with such spins to give its error."}, "notes": ["These values belong to the calculated collinear order, which may well not be the real one, and another order would have others.", "The couplings are from the energies of collinear orders, with the relaxed crystal held. 14 runs were made, in cells of up to 36 atoms. The k-meshes have 16 to 36 points.", "The Curie–Weiss temperature is much rougher than an ordering temperature, and can have the wrong sign where couplings compete.", "With the same couplings, quantum spins S would have mean-field and Curie–Weiss temperatures (S + 1)/S times as large as these classical ones.", "With a U the couplings and magnons may still be too strong. Classical spins order too low, which can hide that in the temperature.", "The remaining notes are on the crystal's structure and ground state.", "r²SCAN+U can choose the wrong magnetic order, or give one to a crystal that really has none."], "caution": "Some of these results are doubtful; see the notes after them.", "values": {"neel_temperature_K": null}, "structure": {"cell": {"a": 13.873, "b": 8.219, "c": 8.359, "beta": 127.39}, "sites": [["K", "4i", 0.2484, 0, 0.7584], ["Pu", "2a", 0, 0, 0], ["I", "8j", 0.048, 0.2526, 0.3003], ["Br", "4i", 0.2396, 0, 0.1455]], "relaxed_in": "r²SCAN+U (U = 1 eV on Pu)", "starting_structure": "a calculated one from the Alexandria database"}, "ground_state": {"method": "r²SCAN+U", "program": "dft", "energy_above_hull_meV_per_atom": 64, "magnetic_order": "antiferromagnetic"}, "notes_on_the_results": {"notes": ["Because of the f moments of Pu, none of the figures below is given as a value.", "They are fitted to E = −Σ J e·e over pairs of unit vectors, so a positive J favours parallel spins. There are 4 couplings, out to 8.4 Å, which take in those of longer bonds. The fit misses the energies by 0.01 meV per spin, where those energies span 6.7 meV per spin. The spins are Pu 4.0 μB, by the orders' net moments. Spin–orbit coupling is left out, and the functional describes the f moments of Pu badly, so what follows may be far from the truth. One of the orders lies 0.40 meV per spin below the calculated order.", "The chief couplings in meV, each with the first atom's number of such neighbours and how their spins lie: Pu–Pu −0.22 (4 at 8.03 Å, half opposed), +0.16 (4 at 8.06 Å, half opposed), −2.76 (2 at 8.22 Å, opposed), +0.21 (2 at 8.36 Å, opposed).", "All of one atom's couplings add up to: Pu +5.10 meV. In such a sum each counts as positive where it favours this order. In the model, parallel spins lie 5.2 meV per spin above this order, with the structure held.", "Cooled in UppASD, the model ends in a spiral or canted state, 0.41 meV per spin below this order. That gain is 14.0% of the cooled state's energy. In that state the Pu–Pu pairs at 8.06 Å that are opposed in this order have a mean cosine of +0.63, and the Pu–Pu pairs at 8.36 Å that are opposed in this order have a mean cosine of +1.00.", "In a classical Monte Carlo (UppASD) the cooled state orders at 5.1 K, against 23 K in mean field. That state isn't the collinear order that was calculated. In one direction its order has next to no stiffness, since its layers or chains are hardly coupled or since couplings cancel, and a lone layer or chain of such spins never quite orders. So the Monte Carlo's figure is only an estimate: the temperature at which the order spreads across the finite sample that was simulated, or across one of its layers. Whether and where the real crystal orders would depend on its anisotropy and on quantum fluctuations, which are left out. The Curie–Weiss temperature is −21 K for these classical spins.", "The remaining notes are on the crystal's structure and ground state.", "The ground state's moments on plutonium are the spins alone, without the orbital moments that spin–orbit coupling brings. The real moments on plutonium, and their order, may be quite different, or they may vanish."]}, "run_times": {"this_property": ["r²SCAN+U single point, 14 runs (spin-polarised): from 48 s (18 atoms, 24 k-points) to 5.1 min (36 atoms, 16 k-points) on 16 vCPUs (Intel Xeon), summing to 28 min.", "UppASD, classical Heisenberg Monte Carlo temperature scan with the model's ground state (2 spins and 12 couplings per cell, supercells of some thousands of spins): 1.8 min on 16 vCPUs (Intel Xeon).", "Together these used 8.0 vCPU-hours."]}}